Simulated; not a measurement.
{"formula": "CePdF6", "space_group": "P-31c", "property": "refractive index and optical absorption", "method": {"name": "r²SCAN by independent particles, moved to HSE06's gap, without excitons, local fields, phonons or spin–orbit coupling", "program": "dft", "known_error": "We have no test on magnets, and in our tests on 54 other crystals with direct gaps over 1.2 eV, it missed the refractive index measured below the gap by 3% on average."}, "notes": ["The onsets share the error of HSE06's gap. In our one test on a magnet of a 4d or 5d metal HSE06's gap was about 2 eV wider than the measured one, and in 44 magnetic insulators of 3d metals it missed by 0.7 eV on average.", "The remaining notes are on the crystal's structure and ground state.", "r²SCAN can choose the wrong magnetic order, or give one to a crystal that really has none."], "caution": "Some of these results are doubtful; see the notes after them.", "structure": {"cell": {"a": 5.286, "c": 10.519}, "sites": [["Ce", "2b", 0, 0, 0], ["Pd", "2c", "1/3", "2/3", 0.25], ["F", "12i", 0.0206, 0.3403, 0.1239]], "relaxed_in": "r²SCAN", "starting_structure": "a calculated one from the Alexandria database"}, "values": {"refractive_index_at_long_wavelengths": 1.75, "electronic_permittivity": 3.07, "refractive_index_at_589_nm": 1.85, "refractive_index_at_589_nm_by_polarisation": {"across c": 1.81, "along c": 1.93}, "birefringence_at_long_wavelengths": 0.091, "birefringence_at_589_nm": 0.123, "abbe_number": 7.7, "onset_of_direct_absorption_at_1_per_μm_eV": 3.11, "onset_above_band_gap_eV": 0.21, "onset_of_direct_absorption_at_10_per_μm_eV": 3.18, "direct_absorption_at_589_nm_per_μm": 0, "efficiency_of_an_ideal_solar_cell_0.5_μm_thick_by_direct_absorption_percent": 3.3}, "ground_state": {"method": "r²SCAN", "program": "dft", "energy_above_hull_meV_per_atom": 53, "magnetic_order": "antiferromagnetic", "kind_of_order_is_decided_in_this_method": false}, "notes_on_the_results": {"notes": ["Every transition is moved up by 1.67 eV, which makes the least direct gap 2.91 eV, as in HSE06. That is also its band gap, to within 0.02 eV.", "The transition across r²SCAN's least direct gap is forbidden or nearly so: its Kane energy 2|p|²/m is under 0.01 eV. No transition at that point up to 3.0 eV higher has a mean Kane energy of 1 eV.", "The polarisations' onsets lie close together: their spread, from where one reaches 1 per μm to where all do, is 0.04 eV.", "Up to 10 eV, the mean ε₂, smoothed by 0.1 eV, has 5 peaks, of which the lowest in energy and the most prominent are 5.6 at 3.6 eV, 0.92 at 4.6 eV, 1.5 at 6.2 eV and 2.7 at 7.3 eV.", "Sunlight (AM1.5G) offers 2.4 mA/cm² above the band gap of 2.90 eV, of which a film 500 nm thick on a mirror, with no reflection at its front, absorbs 1.4. With only the radiative loss of a perfect absorber with that gap, a film's efficiency would be 3.3%. That is as uncertain as the absorption near the edge.", "The shift exceeds the gap that it corrects, so the strength of the absorption near the edge is uncertain. Where that absorption is strong, the index is uncertain too, even at long wavelengths. In a magnet one shift for all transitions is crude, and those within an ion's own shell, which colour many such crystals, are missing. r²SCAN misplaces the f levels of Ce, so the transitions from or to them are unreliable.", "The order of its spins splits polarisations that the given structure makes alike, so the spread of the onsets is unsure, and the birefringence may owe something to that order.", "The remaining notes are on the crystal's structure and ground state.", "The magnetic order is undecided, since the lowest states are too close to rank with confidence.", "The gap depends on the order: in r²SCAN and on the same k-points, another state, with a net moment of 2.0 μB per formula unit, has a gap that is 0.05 eV narrower.", "Without a U, the gap in r²SCAN of a compound with moments on an open d shell can be several times too narrow."]}, "run_times": {"this_property": ["HSE06 single point with band energies (32 atoms, 16 k-points, bands at 5 k-points, spin-polarised): 8.6 min on 16 vCPUs (AMD EPYC).", "r²SCAN single point with independent-particle optics, 2 runs (32 atoms, 96 k-points, spin-polarised): 4.0 min (1 k-point for the optics, 110 empty bands) and 62 min (173 empty bands, k·p interpolation between the k-points) on 16 vCPUs (Intel Xeon).", "Together these used 20 vCPU-hours."]}}